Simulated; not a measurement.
{"formula": "FeTeS", "space_group": "Pmn2_1", "property": "elastic stiffness", "method": {"name": "r²SCAN, from the stresses under strains of about 1% with the atoms relaxed, at 0 K", "program": "dft", "known_error": "In our tests of r²SCAN on semiconductors and insulators without moments, the bulk modulus was typically 6% from the measured one (167 crystals), and the shear modulus 4%, mostly too high (57)."}, "notes": ["The constants are the independent ones, in Voigt's notation, with x along a and y in the plane of a and b.", "The first three moduli are a polycrystal's, as Hill's means of Reuss's and Voigt's bounds, and they give the sound speeds and the Debye temperature. The hydrostatic bulk modulus is a single crystal's, in the limit of zero pressure. The minimum conductivity is Cahill's estimate of what vibrations alone would carry in the same solid fully disordered, at high temperature, and isn't the crystal's.", "An elastically stable crystal can still have unstable vibrations.", "The values leave out spin–orbit coupling."], "caution": "The crystal's structure or ground state is in some doubt; see the notes after the results.", "values": {"bulk_modulus_GPa": 116, "shear_modulus_GPa": 93.5, "young_modulus_GPa": 221, "poisson_ratio": 0.18, "elastically_stable": true, "elastic_constants_GPa": {"C11": 222, "C12": 37.1, "C13": 70.8, "C22": 285, "C23": 46.3, "C33": 229, "C44": 112, "C55": 97.1, "C66": 72.9}, "density_g_per_cm3": 6.89, "hydrostatic_bulk_modulus_GPa": 116, "bulk_modulus_bounds_GPa": [116, 116], "shear_modulus_bounds_GPa": [91.8, 95.2], "universal_anisotropy_index": 0.19, "bulk_over_shear_modulus": 1.24, "young_moduli_along_x_y_z_GPa": [199, 273, 202], "linear_compressibilities_along_x_y_z_per_TPa": [3.15, 2.63, 2.86], "longitudinal_sound_speed_km_per_s": 5.91, "transverse_sound_speed_km_per_s": 3.68, "mean_sound_speed_km_per_s": 4.06, "debye_temperature_K": 467, "minimum_lattice_thermal_conductivity_W_per_m_K": 1.1}, "structure": {"cell": {"a": 3.662, "b": 5.845, "c": 4.852}, "sites": [["Fe", "2a", 0, 0.228, 0], ["Te", "2a", 0, 0.6281, 0.2032], ["S", "2a", 0, 0.8881, 0.7777]], "relaxed_in": "r²SCAN", "starting_structure": "a calculated one from the Open Quantum Materials Database"}, "ground_state": {"method": "r²SCAN", "program": "dft", "energy_above_hull_meV_per_atom": 167, "magnetic_order": "none"}, "notes_on_the_results": {"notes": ["The remaining notes are on the crystal's structure and ground state.", "Without spin–orbit coupling, a narrow gap in r²SCAN of a compound of Sb, Te, Hg or Tl can be too wide as well as too narrow."]}, "run_times": {"this_property": ["r²SCAN relaxation in a fixed cell for the elastic constants, 6 runs (6 atoms, 480 k-points, 4 steps): 15 to 19 s each on 16 vCPUs (AMD EPYC), summing to 1.7 min."]}}